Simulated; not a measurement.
{"formula": "Y4Cu7O16", "space_group": "P-1", "property": "orbital make-up of the electronic states", "method": {"name": "r²SCAN, with Löwdin's projections of the states", "program": "our DFT code", "known_error": "In our tests on 61 crystals, our DFT code and VASP agreed within 0.05 eV on a centre and 1 point on a share nine times in ten, but another choice of orbitals often changes a share by 10 to 60% of itself, and typically moves a centre by 0.1 eV, or by 0.3 for an early metal's d and 0.7 for a metal's p."}, "notes": ["Our DFT code projects the states on free atoms' orbitals, made orthogonal by Löwdin's method, and our own script averages over energy, so counts and shares are approximate.", "A shell's centre is the mean energy of the middle 80% of its filled states, over all its element's atoms, and its marks are the means around their 10% and 90% points. Its count includes its share of the bonds, so a formally empty shell has one too.", "What a shell has below the lowest energy that is counted, as in the 2s bands of N, O and F, is left out, so its count can be short.", "Energies are from the valence-band top, and states are counted down to −12 eV. A shell may have gaps between its marks, so its centre is a mean and needn't be a level. Weight in a distant band can pull a mark far out, and the centre too.", "The shares of the highest filled and the lowest empty state are means over any states that are degenerate with them. Those within 0.3 eV can differ, since a flatter band nearby can outweigh that state.", "The rest of the states lies in shells that aren't named, such as most elements' outer s, or in no orbital, as between the atoms. Most metals' empty p shells aren't projected on, so their neighbours' counts and shares take in part of that weight.", "The d shell of Y is wide enough to take in part of the neighbours' states, so its weight in the filled states can be too high.", "The remaining notes are on the crystal's structure and ground state.", "r²SCAN can choose the wrong magnetic order, or give one to a crystal that really has none."], "caution": "The crystal's structure or ground state is in some doubt; see the notes after the results.", "structure": {"cell": {"a": 6.132, "b": 10.005, "c": 10.171, "alpha": 101.65, "beta": 97.11, "gamma": 97.13}, "sites": [["Y", "2i", 0.1052, 0.686, 0.5345], ["Y", "2i", 0.1545, 0.8188, 0.2149], ["Y", "2i", 0.3468, 0.1933, 0.2807], ["Y", "2i", 0.4117, 0.3053, 0.973], ["Cu", "1a", 0, 0, 0], ["Cu", "1b", 0, 0, 0.5], ["Cu", "1c", 0, 0.5, 0], ["Cu", "1f", 0.5, 0, 0.5], ["Cu", "2i", 0.136, 0.7468, 0.8739], ["Cu", "2i", 0.2476, 0.4994, 0.7495], ["Cu", "2i", 0.2603, 0.5021, 0.2571], ["Cu", "2i", 0.266, 0.9972, 0.7623], ["Cu", "2i", 0.3631, 0.2453, 0.6217], ["O", "2i", 0.0196, 0.4893, 0.3513], ["O", "2i", 0.0605, 0.8378, 0.7411], ["O", "2i", 0.0691, 0.1742, 0.6091], ["O", "2i", 0.1129, 0.3897, 0.8545], ["O", "2i", 0.1531, 0.105, 0.9006], ["O", "2i", 0.1711, 0.3266, 0.1466], ["O", "2i", 0.2073, 0.6645, 0.0149], ["O", "2i", 0.2333, 0.0141, 0.4027], ["O", "2i", 0.2397, 0.9961, 0.1212], ["O", "2i", 0.2722, 0.3175, 0.481], ["O", "2i", 0.3339, 0.6822, 0.3573], ["O", "2i", 0.3621, 0.8983, 0.6121], ["O", "2i", 0.3807, 0.6102, 0.6534], ["O", "2i", 0.4253, 0.8152, 0.8903], ["O", "2i", 0.4526, 0.1613, 0.7639], ["O", "2i", 0.4877, 0.5161, 0.1526]], "relaxed_in": "r²SCAN", "starting_structure": "a calculated one from the Materials Project"}, "values": {"filled_shells": {"Y 4d": {"electrons_per_atom": 1.1, "centre_eV": -3.62, "lower_mark_eV": -6.2, "upper_mark_eV": -1.3}, "Cu 3d": {"electrons_per_atom": 9.1, "centre_eV": -3.6, "lower_mark_eV": -5.9, "upper_mark_eV": -1.7}, "O 2p": {"electrons_per_atom": 4.9, "centre_eV": -3.39, "lower_mark_eV": -6.1, "upper_mark_eV": -1.1}}, "shares_within_0.3_eV_of_the_valence_band_top_percent": {"O 2p": 58, "Cu 3d": 34, "Y 4d": 3, "the rest": 5}, "shares_within_0.3_eV_of_the_conduction_band_bottom_percent": {"O 2p": 51, "Cu 3d": 40, "Y 4d": 3, "the rest": 6}, "shares_of_the_highest_filled_state_percent": {"O 2p": 58, "Cu 3d": 35, "Y 4d": 2, "the rest": 5}, "shares_of_the_lowest_empty_state_percent": {"O 2p": 48, "Cu 3d": 41, "Y 4d": 4, "the rest": 7}}, "ground_state": {"method": "r²SCAN", "program": "our DFT code", "energy_above_hull_meV_per_atom": 57, "magnetic_order": "ferrimagnetic"}, "notes_on_the_results": {"notes": ["The remaining notes are on the crystal's structure and ground state.", "Without a U, the gap in r²SCAN of a compound with moments on an open d shell can be several times too narrow."]}, "run_times": {"this_property": ["Our DFT code, r²SCAN single point with density of states (54 atoms, 45 k-points, 324-point k-mesh for the density of states, spin-polarised): 12 min on 16 vCPUs (AMD EPYC)."]}}